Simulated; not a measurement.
{"formula": "UNpIr6", "space_group": "P4/mmm", "property": "orbital make-up of the electronic states", "method": {"name": "r²SCAN, with Löwdin's projections of the states", "program": "our DFT code", "known_error": "In our tests on 61 crystals, our DFT code and VASP agreed within 0.05 eV on a centre and 1 point on a share nine times in ten, but another choice of orbitals often changes a share by 10 to 60% of itself, and typically moves a centre by 0.1 eV, or by 0.3 for an early metal's d and 0.7 for a metal's p."}, "notes": ["Our DFT code projects the states on free atoms' orbitals, made orthogonal by Löwdin's method, and our own script averages over energy, so counts and shares are approximate.", "A shell's centre is the mean energy of the middle 80% of its filled states, over all its element's atoms, and its marks are the means around their 10% and 90% points. Its count includes its share of the bonds, so a formally empty shell has one too.", "Energies are from the Fermi level, and states are counted down to −12 eV, or −17 for U 6d and Np 6d. A shell may have gaps between its marks, so its centre is a mean and needn't be a level. Weight in a distant band can pull a mark far out, and the centre too.", "In reality the 5f states of U and Np are much changed by spin–orbit coupling and by correlation, which are left out, so their figures are only a rough guide.", "Densities of states are of both spins, and are converged to about 5%, except beside narrow peaks and in dips. Those at the Fermi level are averaged over about 0.1 eV, so beside a steep edge they take in its tail.", "The rest of the states lies in shells that aren't named, such as most elements' outer s, or in no orbital, as between the atoms. Most metals' empty p shells aren't projected on, so their neighbours' counts and shares take in part of that weight.", "The d shells of U and Np are wide enough to take in part of the neighbours' states, so their weight in the filled states and at the Fermi level can be too high.", "These states are calculated without spin–orbit coupling, which would split Ir 5d.", "The remaining notes are on the crystal's structure and ground state.", "A partly filled 5f shell has several states in r²SCAN, and a calculation can end in one that is up to 0.1 eV per atom above the lowest, with another gap and another ranking of the magnetic orders. In our tests, r²SCAN's volumes for metals with moments on uranium, plutonium or americium ran from 6% too small to 15% too large.", "The ground state's moments on neptunium are the spins alone, without the orbital moments that spin–orbit coupling brings. The real moments on neptunium, and their order, may be quite different, and in many such metals they vanish.", "DFT can miss strong correlation in the 5f bands of uranium and neptunium, so the real states at the Fermi level may be quite different.", "r²SCAN can give a metal moments that are too large, or that the real one lacks, and can choose the wrong order."], "values": {"filled_shells": {"U 6d": {"electrons_per_atom": 3.4, "centre_eV": -4.32, "lower_mark_eV": -6.6, "upper_mark_eV": -1.3}, "U 5f": {"electrons_per_atom": 2.8, "centre_eV": -2.3, "lower_mark_eV": -4.7, "upper_mark_eV": -0.5}, "Np 6d": {"electrons_per_atom": 3.0, "centre_eV": -3.87, "lower_mark_eV": -6.1, "upper_mark_eV": -1.2}, "Np 5f": {"electrons_per_atom": 3.9, "centre_eV": -1.11, "lower_mark_eV": -3.4, "upper_mark_eV": -0.2}, "Ir 5d": {"electrons_per_atom": 7.7, "centre_eV": -3.36, "lower_mark_eV": -5.7, "upper_mark_eV": -1.3}}, "states_at_the_fermi_level_per_eV_per_atom": 0.57, "mean_states_per_eV_per_atom_in_ranges_from_the_fermi_level": {"−1.5 to 0 eV": 0.9, "−0.3 to 0 eV": 0.75, "0 to 0.3 eV": 0.66, "0 to 1.5 eV": 1.71}, "shares_at_the_fermi_level_percent": {"Ir 5d": 53, "Np 5f": 16, "U 5f": 16, "U 6d": 3, "Np 6d": 3, "the rest": 9}, "states_at_the_fermi_level_per_eV_per_atom_of_its_element": {"U 6d": 0.15, "U 5f": 0.74, "Np 6d": 0.13, "Np 5f": 0.74, "Ir 5d": 0.4}}, "structure": {"cell": {"a": 4.036, "c": 8.096}, "sites": [["U", "1a", 0, 0, 0], ["Np", "1b", 0, 0, 0.5], ["Ir", "1c", 0.5, 0.5, 0], ["Ir", "1d", 0.5, 0.5, 0.5], ["Ir", "4i", 0, 0.5, 0.2412]], "relaxed_in": "r²SCAN", "starting_structure": "a calculated one from the Alexandria database"}, "ground_state": {"method": "r²SCAN", "program": "our DFT code", "energy_above_hull_meV_per_atom": 0, "magnetic_order": "antiferromagnetic"}, "notes_on_the_results": {"notes": ["Within 1.5 eV of the Fermi level the density of states, per eV and atom and averaged over about 0.1 eV, is highest (3.88) at +0.85 eV. It stays above half of that from +0.68 to +1.18 eV. Within 1.5 eV of the Fermi level it is lowest (0.35) at +1.45 eV."]}, "run_times": {"this_property": ["Our DFT code, r²SCAN single point with density of states (16 atoms, 225 k-points, 1,024-point k-mesh for the density of states, spin-polarised): 84 s on 16 vCPUs (AMD EPYC)."]}}